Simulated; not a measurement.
{"formula": "RbCu2HgCl6", "space_group": "P-1", "property": "orbital make-up of the electronic states", "method": {"name": "r²SCAN+U+rVV10 (U = 3 eV on Cu), with Löwdin's projections of the states", "program": "our DFT code", "known_error": "In our tests on eleven compounds of Cr to Ni, VASP's U, which acts on other orbitals than our DFT code's, gave the d states 1 to 9 points more of the valence edge, in one made the lowest empty state another band's, and moved the d states' centre up by up to 0.4 eV and the anion's p down by up to 0.6 in the five where those were compared, while another choice of orbitals often changes a share by 10 to 60% of itself."}, "notes": ["Our DFT code projects the states on free atoms' orbitals, made orthogonal by Löwdin's method, and our own script averages over energy, so counts and shares are approximate.", "A shell's centre is the mean energy of the middle 80% of its filled states, over all its element's atoms, and its marks are the means around their 10% and 90% points. Its count includes its share of the bonds, so a formally empty shell has one too.", "Energies are from the valence-band top, and states are counted down to −12 eV, or −17 for Rb 4p, Hg 5d and Cl 3p. A shell may have gaps between its marks, so its centre is a mean and needn't be a level. Weight in a distant band can pull a mark far out, and the centre too.", "The U lowers the filled states of the shell that it acts on and raises the empty ones, so these figures depend on its size.", "The shares of the highest filled and the lowest empty state are means over any states that are degenerate with them. Those within 0.3 eV can differ, since a flatter band nearby can outweigh that state.", "The rest of the states lies in shells that aren't named, such as most elements' outer s, or in no orbital, as between the atoms. Most metals' empty p shells aren't projected on, so their neighbours' counts and shares take in part of that weight.", "These states are calculated without spin–orbit coupling, which would split Hg 5d and Rb 4p.", "The remaining notes are on the crystal's structure and ground state.", "In our tests on five chlorides and bromides, the gap in r²SCAN with a U was up to 1.5 eV too narrow.", "r²SCAN+U+rVV10 can choose the wrong magnetic order, or give one to a crystal that really has none."], "caution": "The crystal's structure or ground state is in some doubt; see the notes after the results.", "values": {"filled_shells": {"Rb 4p": {"electrons_per_atom": 6.0, "centre_eV": -10.22, "lower_mark_eV": -10.3, "upper_mark_eV": -10.2}, "Cu 3d": {"electrons_per_atom": 9.6, "centre_eV": -2.78, "lower_mark_eV": -4.4, "upper_mark_eV": -1.1}, "Hg 5d": {"electrons_per_atom": 9.9, "centre_eV": -6.85, "lower_mark_eV": -7.7, "upper_mark_eV": -5.4}, "Cl 3p": {"electrons_per_atom": 5.6, "centre_eV": -3.06, "lower_mark_eV": -5.0, "upper_mark_eV": -1.3}}, "shares_within_0.3_eV_of_the_valence_band_top_percent": {"Cu 3d": 62, "Cl 3p": 34, "the rest": 4}, "shares_within_0.3_eV_of_the_conduction_band_bottom_percent": {"Cu 3d": 58, "Cl 3p": 38, "the rest": 4}, "shares_of_the_highest_filled_state_percent": {"Cu 3d": 60, "Cl 3p": 37, "the rest": 3}, "shares_of_the_lowest_empty_state_percent": {"Cu 3d": 59, "Cl 3p": 36, "the rest": 4}}, "structure": {"cell": {"a": 6.132, "b": 8.444, "c": 9.752, "alpha": 82.7, "beta": 84.84, "gamma": 79.62}, "sites": [["Rb", "2i", 0.2157, 0.1737, 0.3813], ["Cu", "2i", 0.0947, 0.7897, 0.2706], ["Cu", "2i", 0.4115, 0.2235, 0.7353], ["Hg", "2i", 0.2346, 0.6364, 0.9068], ["Cl", "2i", 0.1166, 0.4065, 0.6575], ["Cl", "2i", 0.1261, 0.2734, 0.0147], ["Cl", "2i", 0.2163, 0.9938, 0.7298], ["Cl", "2i", 0.3245, 0.7668, 0.453], ["Cl", "2i", 0.3413, 0.8787, 0.1076], ["Cl", "2i", 0.4246, 0.4655, 0.1976]], "relaxed_in": "r²SCAN+U+rVV10 (U = 3 eV on Cu)", "starting_structure": "a calculated one from the Alexandria database"}, "ground_state": {"method": "r²SCAN+U+rVV10", "program": "our DFT code", "energy_above_hull_meV_per_atom": 47, "magnetic_order": "antiferromagnetic"}, "notes_on_the_results": {"notes": ["The highest energy at which Rb 4p holds most of the states is −10.18 eV, and the next band begins 2.25 eV above that.", "The remaining notes are on the crystal's structure and ground state.", "The crystal's relaxation began in space group C2/c with 20 atoms in the primitive cell, and didn't keep that symmetry.", "The electrons with a U may settle in several states, and this is the lowest that a search found in this cell."]}, "run_times": {"this_property": ["Our DFT code, r²SCAN+U+rVV10 single point with density of states (40 atoms, 36 k-points, 252-point k-mesh for the density of states, spin-polarised): 54 min on 16 vCPUs (Intel Xeon)."]}}